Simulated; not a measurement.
{"series": "Core levels after a step on several surfaces: Sn(NMe₂)₄ binds at X–H and loses NMe₂ as HNMe₂", "what_changes": "the surface", "about": "These values are gathered from the members' own records, and the series may have further members that aren't given here. A pair of members is compared in the methods that have both. The methods disagree on it if two put it in opposite orders, each by more than any stated margin, and it's otherwise too close to tell if one is within that margin. Signs are counted likewise. A percentage is null where the mean size is within the margin. Agreement between methods doesn't show that they're right.", "quantities": [{"quantity": "Sn 3d5/2 binding energy from the clean face's vacuum level, in eV", "methods_and_checks": ["Plane-wave PAW DFT in VASP 6.6.1, as the difference of total energies with and without a core hole, corrected on a surface for the hole's periodic images. Each functional takes the same structure, which r²SCAN+rVV10 in our DFT code relaxed, mostly from a learned potential's proposal. Each element's binding energies are tied to one measured line, so the functionals' agreement on their size shows little, and it's their changes between members that test them. The runs have a frozen core, and on our test molecules r²SCAN's 2p shifts of Al, Si, P and S were on average 6 to 7% larger than all-electron PySCF's, by up to 0.6 eV, and some metals' were off by as large a share or more. A small shift whose initial- and final-state parts nearly cancel can be off by a larger one. A member with unlike atoms of an element gives the sort that its note names. Unless the quantity names an element, that atom can be of another element from one member to the next, as the one that binds comes first. Outside metals each face has its own zero, its vacuum level, so a change of binding energy between faces includes that of their potentials, and spectra wouldn't show it as it stands. Members can differ in their site and coverage, and their own records have the known errors."], "members": [{"member": "AlN(10-10), with one NH₂ on each top Al and one H on each top N", "note": "3d5/2 of Sn in C6H18N3Sn, bonded to 3 N, and to 2 N of the surface; its sort is unchecked against measurements", "r²SCAN": 489.79, "HSE06": 489.87, "PBEsol": 489.58}, {"member": "Ge(100)-(2×1), with one H on each dimer atom", "note": "3d5/2 of Sn in C6H18N3Sn, bonded to 3 N, and to Ge of the surface; its sort is unchecked against measurements", "r²SCAN": 490.13, "HSE06": 490.17, "PBEsol": 489.97}, {"member": "Ge(100)-(2×1), with one OH and one H on each dimer, and every OH on the same side of the row", "note": "3d5/2 of Sn in C6H18N3Sn, bonded to 3 N, and to O of the surface; its own record has a doubt; its sort is unchecked against measurements. Its energy was slow to settle, probably as electrons drifted into a level that the hole pulls down, so every functional's value may include some or all of that transfer.", "HSE06": 491.31, "PBEsol": 490.99}, {"member": "Si(100)-(2×1), with one H on each dimer atom", "note": "3d5/2 of Sn in C6H18N3Sn, bonded to 3 N, and to Si of the surface; its sort is unchecked against measurements", "r²SCAN": 490.18, "HSE06": 490.23, "PBEsol": 490.03}, {"member": "Si(100)-(2×1), with one OH and one H on each dimer, and every OH on the same side of the row", "note": "3d5/2 of Sn in C6H18N3Sn, bonded to 3 N, and to O of the surface; its own record has a doubt; its sort is unchecked against measurements. Its energy was slow to settle, probably as electrons drifted into a level that the hole pulls down, so every functional's value may include some or all of that transfer.", "HSE06": 491.56, "PBEsol": 491.21}, {"member": "Si₀.₅Ge₀.₅(100)-(2×1), with one H on each dimer atom", "note": "3d5/2 of Sn in C6H18N3Sn, bonded to 3 N, and to Si of the surface; its sort is unchecked against measurements", "r²SCAN": 490.16, "HSE06": 490.21, "PBEsol": 490.01}, {"member": "amorphous SiO₂ with 4.1 OH per nm²", "note": "3d5/2 of Sn in C6H18N3Sn, bonded to 3 N, and to O of the surface; its sort is unchecked against measurements", "r²SCAN": 492.62, "HSE06": 492.75, "PBEsol": 492.41}, {"member": "hydroxylated bixbyite In₂O₃(111), with 3.4 bridging OH per nm²", "note": "3d5/2 of Sn in C6H18N3Sn, bonded to 3 N, and to O of the surface; its sort is unchecked against measurements", "r²SCAN": 491.03, "HSE06": 491.13, "PBEsol": 490.86}, {"member": "hydroxylated monoclinic HfO₂(-111), with 2.3 terminal OH and 2.3 bridging OH per nm²", "note": "3d5/2 of Sn in C6H18N3Sn, bonded to 3 N, and to 2 O of the surface; its sort is unchecked against measurements", "r²SCAN": 491.37, "HSE06": 491.5, "PBEsol": 491.16}, {"member": "hydroxylated monoclinic HfO₂(-111), with 2.3 terminal OH, 2.3 bridging OH and 2.3 H₂O per nm²", "note": "3d5/2 of Sn in C6H18N3Sn, bonded to 3 N, and to 3 O of the surface; its own record has a doubt; its sort is unchecked against measurements", "r²SCAN": 491.08, "HSE06": 491.21, "PBEsol": 490.83}, {"member": "hydroxylated monoclinic HfO₂(001), with 7.6 bridging OH per nm²", "note": "3d5/2 of Sn in C6H18N3Sn, bonded to 3 N, and to 3 O of the surface; its sort is unchecked against measurements", "r²SCAN": 491.09, "HSE06": 491.21, "PBEsol": 490.86}, {"member": "hydroxylated wurtzite ZnO(0001), with 5.6 bridging OH per nm²", "note": "3d5/2 of Sn in C6H18N3Sn, bonded to 3 N, and to 2 O of the surface; its own record has a doubt; its sort is unchecked against measurements", "r²SCAN": 489.62, "HSE06": 489.76, "PBEsol": 489.42}, {"member": "hydroxylated wurtzite ZnO(10-10), with 3.0 terminal OH, 3.0 bridging OH and 3.0 H₂O per nm²", "note": "3d5/2 of Sn in C6H18N3Sn, bonded to 3 N, and to 2 O of the surface; its sort is unchecked against measurements", "r²SCAN": 491.02, "HSE06": 491.21, "PBEsol": 490.76}, {"member": "α-cristobalite SiO₂(101) with 4.9 NH₂ per nm²", "note": "3d5/2 of Sn in C6H18N3Sn, bonded to 3 N, and to N of the surface; its sort is unchecked against measurements", "r²SCAN": 490.74, "HSE06": 490.83, "PBEsol": 490.56}, {"member": "α-cristobalite SiO₂(101) with 4.9 single silanols per nm²", "note": "3d5/2 of Sn in C6H18N3Sn, bonded to 3 N, and to O of the surface; its sort is unchecked against measurements", "r²SCAN": 492.81, "HSE06": 492.94, "PBEsol": 492.62}, {"member": "β-Si₃N₄(0001) with 6.0 NH₂ and 6.0 NH per nm²", "note": "3d5/2 of Sn in C6H18N3Sn, bonded to 3 N, and to N of the surface; its sort is unchecked against measurements", "r²SCAN": 490.61, "HSE06": 490.72, "PBEsol": 490.43}]}, {"quantity": "N 1s binding energy from the clean face's vacuum level, in eV", "methods_and_checks": ["Plane-wave PAW DFT in VASP 6.6.1, as the difference of total energies with and without a core hole, corrected on a surface for the hole's periodic images. Each functional takes the same structure, which r²SCAN+rVV10 in our DFT code relaxed, mostly from a learned potential's proposal. Each element's binding energies are tied to one measured line, so the functionals' agreement on their size shows little, and it's their changes between members that test them. The runs have a frozen core, and on our test molecules r²SCAN's 2p shifts of Al, Si, P and S were on average 6 to 7% larger than all-electron PySCF's, by up to 0.6 eV, and some metals' were off by as large a share or more. A small shift whose initial- and final-state parts nearly cancel can be off by a larger one. A member with unlike atoms of an element gives the sort that its note names. Unless the quantity names an element, that atom can be of another element from one member to the next, as the one that binds comes first. Outside metals each face has its own zero, its vacuum level, so a change of binding energy between faces includes that of their potentials, and spectra wouldn't show it as it stands. Members can differ in their site and coverage, and their own records have the known errors."], "members": [{"member": "AlN(10-10), with one NH₂ on each top Al and one H on each top N", "note": "1s of N in C6H18N3Sn, bonded to 2 C and Sn; the mean of 2 at 401.33 and 1 at 401.84 in r²SCAN; its sort is unchecked against measurements", "r²SCAN": 401.5, "HSE06": 401.53, "PBEsol": 401.64}, {"member": "Ge(100)-(2×1), with one H on each dimer atom", "note": "1s of N in C6H18N3Sn, bonded to 2 C and Sn; its sort is unchecked against measurements", "r²SCAN": 402.15, "HSE06": 402.16, "PBEsol": 402.32}, {"member": "Ge(100)-(2×1), with one OH and one H on each dimer, and every OH on the same side of the row", "note": "1s of N in C6H18N3Sn, bonded to 2 C and Sn; its sort is unchecked against measurements", "r²SCAN": 403.06, "HSE06": 403.1, "PBEsol": 403.2}, {"member": "Si(100)-(2×1), with one H on each dimer atom", "note": "1s of N in C6H18N3Sn, bonded to 2 C and Sn; its sort is unchecked against measurements", "r²SCAN": 402.05, "HSE06": 402.09, "PBEsol": 402.22}, {"member": "Si(100)-(2×1), with one OH and one H on each dimer, and every OH on the same side of the row", "note": "1s of N in C6H18N3Sn, bonded to 2 C and Sn; its sort is unchecked against measurements", "r²SCAN": 403.24, "HSE06": 403.31, "PBEsol": 403.37}, {"member": "Si₀.₅Ge₀.₅(100)-(2×1), with one H on each dimer atom", "note": "1s of N in C6H18N3Sn, bonded to 2 C and Sn; its sort is unchecked against measurements", "r²SCAN": 402.02, "HSE06": 402.05, "PBEsol": 402.18}, {"member": "amorphous SiO₂ with 4.1 OH per nm²", "note": "1s of N in C6H18N3Sn, bonded to 2 C and Sn; its sort is unchecked against measurements", "r²SCAN": 404.0, "HSE06": 404.04, "PBEsol": 404.12}, {"member": "hydroxylated bixbyite In₂O₃(111), with 3.4 bridging OH per nm²", "note": "1s of N in C6H18N3Sn, bonded to 2 C and Sn, and to In of the surface; its sort is unchecked against measurements", "r²SCAN": 403.12, "HSE06": 403.23, "PBEsol": 403.28}, {"member": "hydroxylated monoclinic HfO₂(-111), with 2.3 terminal OH and 2.3 bridging OH per nm²", "note": "1s of N in C6H18N3Sn, bonded to 2 C and Sn, and to Hf of the surface; its sort is unchecked against measurements", "r²SCAN": 403.43, "HSE06": 403.56, "PBEsol": 403.55}, {"member": "hydroxylated monoclinic HfO₂(-111), with 2.3 terminal OH, 2.3 bridging OH and 2.3 H₂O per nm²", "note": "1s of N in C6H18N3Sn, bonded to 2 C and Sn, and to Hf of the surface; its own record has a doubt; its sort is unchecked against measurements", "r²SCAN": 403.03, "HSE06": 403.11, "PBEsol": 403.17}, {"member": "hydroxylated monoclinic HfO₂(001), with 7.6 bridging OH per nm²", "note": "1s of N in C6H18N3Sn, bonded to 2 C and Sn, and to Hf of the surface; its sort is unchecked against measurements", "r²SCAN": 403.22, "HSE06": 403.32, "PBEsol": 403.35}, {"member": "hydroxylated wurtzite ZnO(0001), with 5.6 bridging OH per nm²", "note": "1s of N in C6H18N3Sn, bonded to 2 C and Sn, and to Zn of the surface; the mean of 1 at 401.75 and 1 at 402.24 in r²SCAN; its own record has a doubt; its sort is unchecked against measurements", "r²SCAN": 402.0, "HSE06": 402.07, "PBEsol": 402.13}, {"member": "hydroxylated wurtzite ZnO(10-10), with 3.0 terminal OH, 3.0 bridging OH and 3.0 H₂O per nm²", "note": "1s of N in C6H18N3Sn, bonded to 2 C and Sn; the mean of 2 at 402.26 and 1 at 403.01 in r²SCAN; its sort is unchecked against measurements", "r²SCAN": 402.51, "HSE06": 402.62, "PBEsol": 402.61}, {"member": "α-cristobalite SiO₂(101) with 4.9 NH₂ per nm²", "note": "1s of N in C6H18N3Sn, bonded to 2 C and Sn; its sort is unchecked against measurements", "r²SCAN": 402.51, "HSE06": 402.57, "PBEsol": 402.64}, {"member": "α-cristobalite SiO₂(101) with 4.9 single silanols per nm²", "note": "1s of N in C6H18N3Sn, bonded to 2 C and Sn; the mean of 1 at 404.20 and 2 at 404.69 in r²SCAN; its sort is unchecked against measurements", "r²SCAN": 404.53, "HSE06": 404.62, "PBEsol": 404.68}, {"member": "β-Si₃N₄(0001) with 6.0 NH₂ and 6.0 NH per nm²", "note": "1s of N in C6H18N3Sn, bonded to 2 C and Sn; its sort is unchecked against measurements", "r²SCAN": 402.4, "HSE06": 402.47, "PBEsol": 402.54}], "agreement": {"margin": 0.1, "all methods": {"on_each_member's_sign": {"agree": 16, "disagree": 0}, "on_each_pair's_order": {"agree": 106, "disagree": 0, "too_close_to_tell": 14}}, "HSE06 against r²SCAN": {"on_each_member's_sign": {"agree": 16, "disagree": 0}, "on_each_pair's_order": {"agree": 107, "disagree": 0, "too_close_to_tell": 13}, "mean_difference": 0.0675, "mean_absolute_difference_as_percent_of_the_mean_size": 0.0, "mean_absolute_difference_in_changes_between_members_as_percent_of_their_mean_size": 4.4}, "PBEsol against r²SCAN": {"on_each_member's_sign": {"agree": 16, "disagree": 0}, "on_each_pair's_order": {"agree": 107, "disagree": 0, "too_close_to_tell": 13}, "mean_difference": 0.139, "mean_absolute_difference_as_percent_of_the_mean_size": 0.0, "mean_absolute_difference_in_changes_between_members_as_percent_of_their_mean_size": 2.4}}}, {"quantity": "C 1s binding energy from the clean face's vacuum level, in eV", "methods_and_checks": ["Plane-wave PAW DFT in VASP 6.6.1, as the difference of total energies with and without a core hole, corrected on a surface for the hole's periodic images. Each functional takes the same structure, which r²SCAN+rVV10 in our DFT code relaxed, mostly from a learned potential's proposal. Each element's binding energies are tied to one measured line, so the functionals' agreement on their size shows little, and it's their changes between members that test them. The runs have a frozen core, and on our test molecules r²SCAN's 2p shifts of Al, Si, P and S were on average 6 to 7% larger than all-electron PySCF's, by up to 0.6 eV, and some metals' were off by as large a share or more. A small shift whose initial- and final-state parts nearly cancel can be off by a larger one. A member with unlike atoms of an element gives the sort that its note names. Unless the quantity names an element, that atom can be of another element from one member to the next, as the one that binds comes first. Outside metals each face has its own zero, its vacuum level, so a change of binding energy between faces includes that of their potentials, and spectra wouldn't show it as it stands. Members can differ in their site and coverage, and their own records have the known errors."], "members": [{"member": "AlN(10-10), with one NH₂ on each top Al and one H on each top N", "note": "1s of C in C6H18N3Sn, bonded to 3 H and N; its sort is unchecked against measurements", "r²SCAN": 289.3, "HSE06": 289.31, "PBEsol": 289.25}, {"member": "Ge(100)-(2×1), with one H on each dimer atom", "note": "1s of C in C6H18N3Sn, bonded to 3 H and N; its sort is unchecked against measurements", "r²SCAN": 289.8, "HSE06": 289.78, "PBEsol": 289.77}, {"member": "Ge(100)-(2×1), with one OH and one H on each dimer, and every OH on the same side of the row", "note": "1s of C in C6H18N3Sn, bonded to 3 H and N; its sort is unchecked against measurements", "r²SCAN": 290.3, "HSE06": 290.33, "PBEsol": 290.24}, {"member": "Si(100)-(2×1), with one H on each dimer atom", "note": "1s of C in C6H18N3Sn, bonded to 3 H and N; its sort is unchecked against measurements", "r²SCAN": 289.85, "HSE06": 289.84, "PBEsol": 289.83}, {"member": "Si(100)-(2×1), with one OH and one H on each dimer, and every OH on the same side of the row", "note": "1s of C in C6H18N3Sn, bonded to 3 H and N; its sort is unchecked against measurements", "r²SCAN": 290.64, "HSE06": 290.67, "PBEsol": 290.59}, {"member": "Si₀.₅Ge₀.₅(100)-(2×1), with one H on each dimer atom", "note": "1s of C in C6H18N3Sn, bonded to 3 H and N; its sort is unchecked against measurements", "r²SCAN": 289.83, "HSE06": 289.81, "PBEsol": 289.81}, {"member": "amorphous SiO₂ with 4.1 OH per nm²", "note": "1s of C in C6H18N3Sn, bonded to 3 H and N; its sort is unchecked against measurements", "r²SCAN": 291.4, "HSE06": 291.44, "PBEsol": 291.34}, {"member": "hydroxylated bixbyite In₂O₃(111), with 3.4 bridging OH per nm²", "note": "1s of C in C6H18N3Sn, bonded to 3 H and N; its sort is unchecked against measurements", "r²SCAN": 290.04, "HSE06": 290.07, "PBEsol": 289.99}, {"member": "hydroxylated monoclinic HfO₂(-111), with 2.3 terminal OH and 2.3 bridging OH per nm²", "note": "1s of C in C6H18N3Sn, bonded to 3 H and N; its sort is unchecked against measurements", "r²SCAN": 290.39, "HSE06": 290.43, "PBEsol": 290.32}, {"member": "hydroxylated monoclinic HfO₂(-111), with 2.3 terminal OH, 2.3 bridging OH and 2.3 H₂O per nm²", "note": "1s of C in C6H18N3Sn, bonded to 3 H and N; its own record has a doubt; its sort is unchecked against measurements", "r²SCAN": 289.86, "HSE06": 289.88, "PBEsol": 289.8}, {"member": "hydroxylated monoclinic HfO₂(001), with 7.6 bridging OH per nm²", "note": "1s of C in C6H18N3Sn, bonded to 3 H and N; the mean of 5 at 290.16 and 1 at 290.52 in r²SCAN; its sort is unchecked against measurements", "r²SCAN": 290.22, "HSE06": 290.26, "PBEsol": 290.18}, {"member": "hydroxylated wurtzite ZnO(0001), with 5.6 bridging OH per nm²", "note": "1s of C in C6H18N3Sn, bonded to 3 H and N; its own record has a doubt; its sort is unchecked against measurements", "r²SCAN": 288.83, "HSE06": 288.87, "PBEsol": 288.76}, {"member": "hydroxylated wurtzite ZnO(10-10), with 3.0 terminal OH, 3.0 bridging OH and 3.0 H₂O per nm²", "note": "1s of C in C6H18N3Sn, bonded to 3 H and N; its sort is unchecked against measurements", "r²SCAN": 290.22, "HSE06": 290.31, "PBEsol": 290.13}, {"member": "α-cristobalite SiO₂(101) with 4.9 NH₂ per nm²", "note": "1s of C in C6H18N3Sn, bonded to 3 H and N; its sort is unchecked against measurements", "r²SCAN": 290.17, "HSE06": 290.19, "PBEsol": 290.12}, {"member": "α-cristobalite SiO₂(101) with 4.9 single silanols per nm²", "note": "1s of C in C6H18N3Sn, bonded to 3 H and N; its sort is unchecked against measurements", "r²SCAN": 291.4, "HSE06": 291.44, "PBEsol": 291.33}, {"member": "β-Si₃N₄(0001) with 6.0 NH₂ and 6.0 NH per nm²", "note": "1s of C in C6H18N3Sn, bonded to 3 H and N; its sort is unchecked against measurements", "r²SCAN": 290.01, "HSE06": 290.05, "PBEsol": 289.96}], "agreement": {"margin": 0.1, "all methods": {"on_each_member's_sign": {"agree": 16, "disagree": 0}, "on_each_pair's_order": {"agree": 106, "disagree": 0, "too_close_to_tell": 14}}, "HSE06 against r²SCAN": {"on_each_member's_sign": {"agree": 16, "disagree": 0}, "on_each_pair's_order": {"agree": 106, "disagree": 0, "too_close_to_tell": 14}, "mean_difference": 0.0262, "mean_absolute_difference_as_percent_of_the_mean_size": 0.0, "mean_absolute_difference_in_changes_between_members_as_percent_of_their_mean_size": 4.1}, "PBEsol against r²SCAN": {"on_each_member's_sign": {"agree": 16, "disagree": 0}, "on_each_pair's_order": {"agree": 106, "disagree": 0, "too_close_to_tell": 14}, "mean_difference": -0.0525, "mean_absolute_difference_as_percent_of_the_mean_size": 0.0, "mean_absolute_difference_in_changes_between_members_as_percent_of_their_mean_size": 3.0}}}, {"quantity": "shift from the substrate's own line, of a surface atom that the species has changed, in eV", "methods_and_checks": ["Plane-wave PAW DFT in VASP 6.6.1, as the difference of total energies with and without a core hole, corrected on a surface for the hole's periodic images. Each functional takes the same structure, which r²SCAN+rVV10 in our DFT code relaxed, mostly from a learned potential's proposal. Each element's binding energies are tied to one measured line, so the functionals' agreement on their size shows little, and it's their changes between members that test them. The runs have a frozen core, and on our test molecules r²SCAN's 2p shifts of Al, Si, P and S were on average 6 to 7% larger than all-electron PySCF's, by up to 0.6 eV, and some metals' were off by as large a share or more. A small shift whose initial- and final-state parts nearly cancel can be off by a larger one. A member with unlike atoms of an element gives the sort that its note names. Unless the quantity names an element, that atom can be of another element from one member to the next, as the one that binds comes first. Outside metals each face has its own zero, its vacuum level, so a change of binding energy between faces includes that of their potentials, and spectra wouldn't show it as it stands. Members can differ in their site and coverage, and their own records have the known errors."], "members": [{"member": "AlN(10-10), with one NH₂ on each top Al and one H on each top N", "note": "1s of surface N bonded to H and Al, and to Sn of the species; its sort is unchecked against measurements", "r²SCAN": -0.45, "HSE06": -0.48, "PBEsol": -0.43}, {"member": "Ge(100)-(2×1), with one H on each dimer atom", "note": "3d5/2 of surface Ge bonded to 3 Ge, and to Sn of the species; its sort is unchecked against measurements", "r²SCAN": 0.02, "HSE06": 0.07, "PBEsol": 0.02}, {"member": "Si(100)-(2×1), with one H on each dimer atom", "note": "2p3/2 of surface Si bonded to 3 Si, and to Sn of the species; its sort is unchecked against measurements", "r²SCAN": 0.14, "HSE06": 0.18, "PBEsol": 0.14}, {"member": "Si₀.₅Ge₀.₅(100)-(2×1), with one H on each dimer atom", "note": "2p3/2 of surface Si bonded to 2 Si and Ge, and to Sn of the species; its sort is unchecked against measurements", "r²SCAN": 0.05, "HSE06": 0.1}, {"member": "amorphous SiO₂ with 4.1 OH per nm²", "note": "1s of surface O bonded to Si, and to Sn of the species; its sort is unchecked against measurements", "r²SCAN": -0.87, "HSE06": -0.83, "PBEsol": -0.82}, {"member": "hydroxylated bixbyite In₂O₃(111), with 3.4 bridging OH per nm²", "note": "3d5/2 of surface In bonded to 5 O, and to N of the species; its sort is unchecked against measurements", "r²SCAN": -0.09, "HSE06": -0.08, "PBEsol": -0.09}, {"member": "hydroxylated monoclinic HfO₂(-111), with 2.3 terminal OH and 2.3 bridging OH per nm²", "note": "4f7/2 of surface Hf bonded to 6 O, and to N of the species; its own record has a doubt; its sort is unchecked against measurements. Its energy was slow to settle, probably as electrons drifted into a level that the hole pulls down, so every functional's value may include some or all of that transfer.", "HSE06": 0.11, "PBEsol": 0.04}, {"member": "hydroxylated monoclinic HfO₂(-111), with 2.3 terminal OH, 2.3 bridging OH and 2.3 H₂O per nm²", "note": "1s of surface O bonded to H and Hf, and to Sn of the species; its own record has a doubt; its sort is unchecked against measurements", "r²SCAN": 1.64, "HSE06": 1.63, "PBEsol": 1.46}, {"member": "hydroxylated monoclinic HfO₂(001), with 7.6 bridging OH per nm²", "note": "1s of surface O bonded to 2 Hf, and to Sn of the species; its sort is unchecked against measurements", "r²SCAN": -0.38, "HSE06": -0.41, "PBEsol": -0.39}, {"member": "hydroxylated wurtzite ZnO(0001), with 5.6 bridging OH per nm²", "note": "1s of surface O bonded to Zn, and to Sn of the species; its own record has a doubt; its sort is unchecked against measurements. Its polar slab has a field that, by a PBEsol test of one ending, lowers the top's lines against the substrate's own by roughly 0.2 eV, which can be most of a shift.", "r²SCAN": -0.97, "HSE06": -0.87, "PBEsol": -1.02}, {"member": "hydroxylated wurtzite ZnO(10-10), with 3.0 terminal OH, 3.0 bridging OH and 3.0 H₂O per nm²", "note": "1s of surface O bonded to H and Zn, and to Sn of the species; its sort is unchecked against measurements", "r²SCAN": 0.96, "HSE06": 1.0, "PBEsol": 0.81}, {"member": "α-cristobalite SiO₂(101) with 4.9 single silanols per nm²", "note": "1s of surface O bonded to Si, and to Sn of the species; its sort is unchecked against measurements", "r²SCAN": -0.79, "HSE06": -0.79, "PBEsol": -0.73}, {"member": "β-Si₃N₄(0001) with 6.0 NH₂ and 6.0 NH per nm²", "note": "1s of surface N bonded to H and Si, and to Sn of the species; its sort is unchecked against measurements", "r²SCAN": 0.74, "HSE06": 0.78, "PBEsol": 0.72}]}]}